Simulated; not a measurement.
{"formula": "SmBiW2O9", "space_group": "Pnma", "property": "an insulator's quasiparticle gap, as photoemission measures it", "method": {"name": "G₀W₀, starting from the crystal as relaxed in r²SCAN", "program": "dft", "settings": {"start": "HSE06"}, "as_run": ["G₀W₀ from HSE06, by the DFT code, on the structure that r²SCAN relaxed in the DFT code, with the screening's full dependence on frequency and without spin–orbit coupling or phonons."], "by_quantity": ["band gap, least direct gap: G₀W₀ from HSE06"], "in_general": "One step of many-body perturbation theory corrects a starting functional's band edges for screened exchange and correlation. Excitons, phonons and spin–orbit coupling, which usually lower absorption edges, are left out. Started from r²SCAN it averaged 0.1 eV above 24 simple solids' measured gaps, and started from HSE06 0.3, scattering by 0.2. From r²SCAN, shallow filled d levels left gaps too narrow, by 1.4 eV in CuCl and 0.5 in ZnO, probably partly because our basis is incomplete. The DFT code calculates the quasiparticle levels. Our own scripts extrapolate them in plane waves and k-points, interpolate the corrections onto the crystal's denser bands, and for heavy atoms may estimate spin–orbit coupling from its effect in r²SCAN.", "caveats": ["Our PAW files hold the 4f electrons of Sm in the core, as those of a trivalent ion, so its 4f moments and levels are left out unless a method treats that shell by name."]}, "notes": ["G₀W₀ from HSE06, by the DFT code, on the structure that r²SCAN relaxed in the DFT code, with the screening's full dependence on frequency and without spin–orbit coupling or phonons."], "caution": "Some of these results are doubtful; see the notes after them.", "values": {"band_gap_by_G₀W₀_from_HSE06_in_eV": 5.05, "least_direct_gap_by_G₀W₀_from_HSE06_in_eV": 5.17, "excess_of_the_least_direct_gap_over_the_band_gap_by_G₀W₀_from_HSE06_in_eV": 0.12}, "structure": {"cell": {"a": 32.444, "b": 5.67, "c": 4.005}, "sites": [["Sm", "4c", 0.167, 0.25, 0.2313], ["Bi", "4c", 0.0273, 0.25, 0.8032], ["W", "4c", 0.2938, 0.25, 0.2962], ["W", "4c", 0.422, 0.25, 0.7955], ["O", "4c", 0.24, 0.25, 0.2226], ["O", "4c", 0.2978, 0.25, 0.7402], ["O", "4c", 0.4277, 0.25, 0.2397], ["O", "8d", 0.0284, 0.5228, 0.2332], ["O", "8d", 0.1114, 0.5041, 0.2325], ["O", "8d", 0.1789, 0.0237, 0.7271]], "relaxed_in": "r²SCAN", "starting_structure": "a measured one from the Crystallography Open Database"}, "notes_on_the_results": {"notes": ["Band gap by G₀W₀: 5.05 eV, indirect, from a point near k = (0.5, 0.38, 0.5) to a point near k = (0, 0, 0.39). The least direct gap is 5.17 eV, at a point near k = (0, 0, 0.44). In r²SCAN the conduction-band bottom lies elsewhere, at Γ. G₀W₀ puts the band there 0.29 eV above its own bottom. Here k is in the reciprocal axes of the conventional cell.", "In HSE06, G₀W₀'s two edge states lie 4.42 eV apart. With bare exact exchange in place of HSE06's exchange and correlation they would lie 12.0 eV apart, so screening takes back 7.0 eV. The quasiparticles' weights Z are 0.79 at the top and 0.84 at the bottom.", "Convergence: 12 k-points, with the screening and the empty bands cut off at 100 eV, give an unconverged 4.80 eV. Extrapolating the mesh, from 6 and 12 points, changes that by −0.01 eV. Extrapolating the basis, by runs with harder PAW files and cutoffs of up to 260 eV on a coarser mesh, from r²SCAN, and by a remainder that is fitted to higher cutoffs in small cells, changes it by +0.26 eV. An edge lies between the mesh's points, where the correction is interpolated. The numerical error is about ±0.13 eV, mostly from interpolating between the mesh's k-points.", "The 4f electrons of Sm are held in the core, so this is the gap between the other bands, and any 4f level inside it is missed. There is no harder PAW file with that core, so every run has the usual one for Sm. Spin–orbit coupling on Bi and W can narrow the gap by tenths of an eV or more where their p or d states form a band edge, above all a degenerate one, and any change that the coupling has been found to make in this crystal's gap by another method is a guide to how much."], "on_the_method": {"caveats": ["An edge lies between the mesh's points, where the correction is interpolated. The numerical error is about ±0.13 eV, mostly from interpolating between the mesh's k-points."], "uncertainty_of_the_calculation": {"band gap": "0.13 eV"}}}, "run_times": {"this_calculation": ["G₀W₀@HSE06 quasiparticle energies with their ground state, 2 runs (52 atoms, 1,889 bands, 100 eV screening cutoff): 88 s (6 k-points) and 2.6 min (12 k-points) on 60 vCPUs (AMD EPYC).", "G₀W₀@r²SCAN quasiparticle energies with their ground state, 2 runs (52 atoms, 2 k-points): 36 s (1,889 bands, 100 eV screening cutoff) and 55 s (2,088 bands, 105 eV screening cutoff) on 16 vCPUs (AMD EPYC).", "G₀W₀@r²SCAN quasiparticle energies with their ground state, 2 runs (52 atoms, 2 k-points): 2.6 min (3,834 bands, 165 eV screening cutoff) and 14 min (7,302 bands, 260 eV screening cutoff) on 60 vCPUs (AMD EPYC).", "r²SCAN single point with band energies (52 atoms, 20 k-points, bands at 6 k-points): 12 s on 16 vCPUs (AMD EPYC).", "Together these used 21 vCPU-hours."]}}